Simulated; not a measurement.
{"formula": "PbSnV2O8", "space_group": "C2/m", "property": "refractive index and optical absorption", "method": {"name": "r²SCAN by independent particles, moved to HSE06's gap, without excitons, local fields, phonons or spin–orbit coupling", "program": "dft", "known_error": "In our tests on 54 crystals with direct gaps over 1.2 eV, it missed the refractive index measured below the gap by 3% on average, while Abbe numbers were about a quarter too high, and absorption near the edge was often only half the measured."}, "notes": ["If p, d or f levels of Pb form a band edge, spin–orbit coupling mixes them, which can brighten a weak or forbidden transition, though not one that parity forbids, and can shrink the spread between polarisations.", "The onsets share the error of HSE06's gap. In our tests on 35 oxides of early transition metals to which it gave over 4 eV, HSE06's gap was always wider than the measured one, mostly an edge of absorption, by 1.0 eV on average.", "Coordinates of k are in the reciprocal axes of the conventional cell.", "The remaining notes are on the crystal's structure and ground state.", "In our tests on thirteen oxides of pentavalent V, the gap in r²SCAN was from 13% narrower than the measured one to 30% wider, and more often wider."], "values": {"refractive_index_at_long_wavelengths": 2.03, "electronic_permittivity": 4.14, "refractive_index_at_589_nm": 2.1, "refractive_index_at_589_nm_by_polarisation": {"along b": 2.05, "at 14° from a": 2.05, "at 13° from c": 2.18}, "birefringence_at_long_wavelengths": 0.126, "birefringence_at_589_nm": 0.135, "abbe_number": 23, "onset_of_direct_absorption_at_1_per_μm_eV": 4.3, "onset_above_band_gap_eV": 0.08, "onset_of_direct_absorption_at_10_per_μm_eV": 4.59, "direct_absorption_at_589_nm_per_μm": 0, "efficiency_of_an_ideal_solar_cell_0.5_μm_thick_by_direct_absorption_percent": 0.0}, "structure": {"cell": {"a": 8.655, "b": 5.725, "c": 7.328, "beta": 91.18}, "sites": [["Pb", "2a", 0, 0, 0], ["Sn", "2c", 0, 0, 0.5], ["V", "4i", 0.3656, 0, 0.7208], ["O", "4i", 0.2322, 0, 0.5496], ["O", "4i", 0.2869, 0, 0.923], ["O", "8j", 0.0225, 0.2438, 0.2957]], "relaxed_in": "r²SCAN", "starting_structure": "a calculated one from the Open Quantum Materials Database"}, "ground_state": {"method": "r²SCAN", "program": "dft", "energy_above_hull_meV_per_atom": 0, "magnetic_order": "none"}, "notes_on_the_results": {"notes": ["Every transition is moved up by 0.97 eV, which makes the least direct gap 4.30 eV, as in HSE06. The band gap in HSE06 is 4.22 eV, and without phonons nothing is absorbed between the two.", "The transition across r²SCAN's least direct gap, at a point near k = (0.01, 0.57, −0.5), is weak: its Kane energy 2|p|²/m is 0.39 eV, as a mean over polarisations. The first transition at that point whose mean Kane energy is 1 eV or more lies 2.18 eV higher.", "Some polarisation reaches 1 per μm at 4.30 eV, and at 4.70 eV all of them do, a spread of 0.40 eV. The first polarisation lies at 39° from c and the last at 37° from a, 87° apart.", "Up to 11 eV, the mean ε₂, smoothed by 0.1 eV, has peaks of 5.1 at 6.4 eV, 6.4 at 7.8 eV and 6.1 at 8.9 eV."]}, "run_times": {"this_property": ["HSE06 single point with band energies (12 atoms, 36 k-points, bands at 5 k-points): 14 s on 16 vCPUs (Intel Xeon).", "r²SCAN single point with independent-particle optics (12 atoms, 96 k-points, 48-point k-mesh for the optics, 100 bands, k·p interpolation between the k-points): 84 s on 4 vCPUs (Intel Xeon).", "r²SCAN single point with independent-particle optics (12 atoms, 96 k-points, 1 k-point for the optics, 30 empty bands): 21 s on 4 vCPUs (Intel Xeon).", "Together these used 11 vCPU-minutes."]}}